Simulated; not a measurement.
{"title": "The residual resistivity of Rh (fcc) with P on sites of Rh, 12.0 for each 100 of all its sites", "composition, at.%": {"Rh": 88.0, "P": 12.0}, "the perfect crystal": "Rh (fcc), Fm-3m (225)", "series": ["The residual resistivity of Rh (fcc) with P on sites of Rh", "The residual resistivity of Rh (fcc) with defects, about 12 for each 100 of all the crystal's sites", "The residual resistivity of metals with P on sites of the host, about 12 for each 100 of all the crystal's sites"], "method": "The Kubo–Greenwood formula, summed by our own script on the levels and velocities of plane-wave PAW DFT in VASP 6.6.1, in r²SCAN, PBEsol and LDA, all on structures that PBEsol relaxed at 400 eV on 2×2×2 k-points. Each method has one self-consistent run on each cell, on 8 other inequivalent k-points, at 400 eV, with a Gaussian smearing of 0.1 eV and the PBE PAW datasets P and Rh. The runs have no spin, and no moments were tried. A periodic cell conducts perfectly by itself, so each one's conductivity, as a mean over directions, was summed with an added scattering rate η of 0.1 to 0.5 eV (a Lorentzian's half width), and fitted to 1/(ρ + aη) + cη. The result is the cells' mean ρ, and the extrapolation is our own. The atoms are at rest, so it leaves out phonons, as well as grain boundaries, surfaces, spin–orbit coupling and localisation beyond the cell.", "structures found by": "Three supercells of different shapes each had 208 Rh sites. In each, 25 random Rh atoms were replaced by P. Each cell was shaken and relaxed on the learned potential PET-MAD, and PBEsol then relaxed its atoms and its cell. The disorder is frozen in, and wasn't annealed. We didn't calculate whether the crystal would hold so much, or would hold it in this form, so a real film may instead have other defects, clusters or a second phase.", "our tests": "We compared about 680 of our results with about 3 defects for each 100 sites, in PBEsol, with the dilute limit by another method and program, which they needn't match exactly. In hosts with ample carriers, about 530 defects with no spin gave a median of 0.99 times that limit, with four fifths between 0.78 and 1.22 times, and all between 0.3 and 2.5. Another 70 weak scatterers, whose limit is under 5 µΩ·cm, gave 0.8 to 2.3 times, and 34 that were run with spin 0.2 to 1.9. In semimetals and other hosts with few carriers, 46 gave 0.1 to 3.3 times. That leaves out the cases that we call unresolved and ten whose guests lay in another place, and no larger amount was compared. The functionals share these errors, so their spread is no bound on them.", "lab check": "This method narrowly passed its lab check on crystals. r²SCAN (or PBEsol, for three with moments) was off by a factor of 1.32 on average, where our limit for passing is 1.35, against the measured residual resistivities of 21 crystals with 2 to 26% of vacancies or solutes. It gave 0.6 to 1.3 times the measured value, but 3.5 times for one nitride whose perfect crystal is unstable. It put in the right order all ten pairs that differ only in amount, and whose measured values differ by over 20%. None had interstitials or exchanged atoms, and none was of NiAl, TiN, Ru, Mo, Rh or Ir.", "doubts": ["Some of these results are doubtful; see the notes after them."], "results": {"r²SCAN": {"the residual resistivity, in µΩ·cm": 54.8, "the same from each cell alone, µΩ·cm": [53.4, 54.8, 56.1], "the same from η of 0.2 to 0.6 eV, µΩ·cm": 54.8, "the same for the perfect crystal, which should give zero, µΩ·cm": 0.3, "states at the Fermi level, per eV and atom": 1.1, "the perfect crystal's states there": 1.1}, "PBEsol": {"the residual resistivity, in µΩ·cm": 54.2, "the same from each cell alone, µΩ·cm": [52.9, 54.5, 55.2], "the same from η of 0.2 to 0.6 eV, µΩ·cm": 54.2, "the same for the perfect crystal, which should give zero, µΩ·cm": 0.3, "states at the Fermi level, per eV and atom": 1.2, "the perfect crystal's states there": 1.2}, "LDA": {"the residual resistivity, in µΩ·cm": 54.0, "the same from each cell alone, µΩ·cm": [52.7, 54.3, 54.9], "the same from η of 0.2 to 0.6 eV, µΩ·cm": 53.9, "the same for the perfect crystal, which should give zero, µΩ·cm": 0.3, "states at the Fermi level, per eV and atom": 1.2, "the perfect crystal's states there": 1.2}}, "the methods' range, as % of their mean": 1, "the resistivity over the number of defects for each 100 of all the sites, µΩ·cm": {"r²SCAN": 4.6, "PBEsol": 4.5, "LDA": 4.5}, "the relaxed cells, in PBEsol": {"density, g/cm³": 11.7, "the perfect crystal's density, g/cm³": 12.7, "swelling over the perfect crystal with as many sites, % by volume (unsure by 0.5 points or more)": -0.1, "the largest principal strain of any cell against the perfect crystal, at equal volumes, % (unsure by up to 2 points)": 1.4, "rms move of the atoms from their sites, Å": 0.28, "shortest and typical distance from an atom of the first element to the nearest of the second, Å": {"P–P": [2.79, 3.29], "P–Rh": [2.23, 2.33], "Rh–Rh": [2.47, 2.6]}}, "the first cell": {"vectors, Å": [[3.746, -9.56, 9.358], [3.794, -7.661, -11.262], [13.084, 5.694, -0.03]], "atoms, Å": [["P", 14.79, -13.56, -2.24], ["P", 18.73, -9.74, -1.98], ["P", 14.99, -11.08, -0.02], ["P", 7.83, -5.95, -9.52], ["P", 5.7, -9.83, -7.92], ["P", 11.12, -4.02, -7.28], ["P", 5.65, -11.86, -5.46], ["P", 14.82, -5.76, -1.88], ["P", 9.35, -13.01, 0.06], ["P", 5.63, -7.71, -5.98], ["P", 7.77, -9.58, -1.88], ["P", 13.24, -9.61, 3.38], ["P", 5.63, -5.87, -3.77], ["P", 9.61, -4.13, -2.01], ["P", 16.98, -3.88, 5.54], ["P", 14.91, 1.74, -5.77], ["P", 5.47, -3.77, -1.6], ["P", 7.31, -1.72, -2.0], ["P", 9.8, 0.1, -2.1], ["P", 3.5, -7.64, 0.17], ["P", 9.41, -1.95, 0.43], ["P", 8.92, -7.68, 5.59], ["P", 11.1, -5.55, 5.25], ["P", 13.13, -3.35, 5.79], ["P", 11.26, 3.49, -0.06], ["Rh", 16.91, -3.98, -9.39], ["Rh", 17.01, -5.79, -7.44], ["Rh", 16.98, -7.77, -5.59], ["Rh", 14.82, -11.41, -3.7], ["Rh", 16.9, -9.71, -3.57], ["Rh", 18.78, -7.88, -3.56], ["Rh", 16.39, -11.93, -1.77], ["Rh", 11.37, -5.98, -9.48], ["Rh", 12.75, -3.86, -9.01], ["Rh", 14.89, -2.35, -9.74], ["Rh", 9.35, -9.58, -7.45], ["Rh", 11.25, -7.71, -7.54], ["Rh", 13.22, -5.87, -7.49], ["Rh", 15.08, -3.9, -7.51], ["Rh", 9.34, -11.5, -5.62], ["Rh", 11.22, -9.56, -5.66], ["Rh", 13.14, -7.67, -5.63], ["Rh", 15.1, -5.81, -5.66], ["Rh", 17.19, -3.78, -5.68], ["Rh", 9.42, -13.41, -3.68], ["Rh", 11.19, -11.4, -3.78], ["Rh", 13.08, -9.52, -3.78], ["Rh", 15.05, -7.66, -3.78], ["Rh", 17.08, -5.78, -3.87], ["Rh", 9.44, -15.4, -1.71], ["Rh", 11.25, -13.52, -1.45], ["Rh", 13.0, -11.38, -1.84], ["Rh", 14.97, -9.56, -1.85], ["Rh", 16.77, -7.54, -1.86], ["Rh", 17.1, -9.68, -0.23], ["Rh", 18.76, -7.67, 0.01], ["Rh", 5.69, -7.88, -9.33], ["Rh", 10.06, -3.61, -9.44], ["Rh", 7.46, -7.65, -7.45], ["Rh", 9.36, -5.66, -7.7], ["Rh", 13.33, -1.88, -7.56], ["Rh", 15.11, 0.0, -7.39], ["Rh", 6.85, -9.81, -5.83], ["Rh", 9.37, -7.6, -5.69], ["Rh", 11.26, -5.77, -5.71], ["Rh", 13.23, -3.93, -5.69], ["Rh", 15.11, -1.96, -5.62], ["Rh", 7.45, -11.55, -3.79], ["Rh", 9.19, -9.51, -3.88], ["Rh", 11.2, -7.64, -3.78], ["Rh", 13.21, -5.78, -3.77], ["Rh", 15.08, -3.88, -3.84], ["Rh", 7.66, -13.4, -1.75], ["Rh", 9.38, -11.41, -1.92], ["Rh", 11.18, -9.49, -1.92], ["Rh", 13.14, -7.65, -1.91], ["Rh", 16.73, -4.13, -1.91], ["Rh", 7.22, -15.44, -0.16], ["Rh", 11.23, -11.34, 0.01], ["Rh", 13.07, -9.49, 0.0], ["Rh", 14.97, -7.66, 0.0], ["Rh", 16.85, -5.81, 0.07], ["Rh", 13.14, -11.43, 1.82], ["Rh", 15.08, -9.63, 1.8], ["Rh", 16.91, -7.72, 1.85], ["Rh", 3.79, -7.64, -7.57], ["Rh", 5.85, -5.54, -8.21], ["Rh", 7.56, -3.69, -7.55], ["Rh", 7.41, -5.61, -5.79], ["Rh", 9.35, -3.86, -5.67], ["Rh", 11.39, -2.15, -5.83], ["Rh", 13.16, -0.09, -5.63], ["Rh", 5.85, -9.51, -3.27], ["Rh", 7.24, -7.6, -4.18], ["Rh", 9.23, -5.7, -3.75], ["Rh", 11.27, -3.88, -3.83], ["Rh", 13.13, -2.0, -3.82], ["Rh", 14.99, -0.1, -3.77], ["Rh", 5.66, -11.55, -1.78], ["Rh", 9.28, -7.7, -1.96], ["Rh", 11.26, -5.77, -1.94], ["Rh", 13.17, -3.88, -1.93], ["Rh", 15.07, -1.99, -1.92], ["Rh", 7.53, -11.45, 0.02], ["Rh", 9.36, -9.52, 0.01], ["Rh", 11.22, -7.62, -0.01], ["Rh", 13.13, -5.76, -0.04], ["Rh", 14.97, -3.8, 0.0], ["Rh", 7.63, -13.41, 1.86], ["Rh", 9.42, -11.4, 1.91], ["Rh", 11.26, -9.49, 1.96], ["Rh", 13.1, -7.64, 1.93], ["Rh", 14.96, -5.78, 1.86], ["Rh", 16.85, -3.84, 1.82], ["Rh", 15.03, -7.66, 3.71], ["Rh", 16.88, -5.79, 3.68], ["Rh", 4.28, -5.84, -5.69], ["Rh", 5.73, -3.65, -5.63], ["Rh", 7.64, -1.83, -5.58], ["Rh", 3.96, -7.65, -3.72], ["Rh", 7.0, -3.99, -3.36], ["Rh", 9.17, -2.36, -3.47], ["Rh", 10.94, -0.24, -4.11], ["Rh", 13.19, 1.88, -3.86], ["Rh", 5.18, -7.7, -1.41], ["Rh", 7.28, -6.14, -2.03], ["Rh", 11.22, -1.9, -1.98], ["Rh", 13.08, -0.04, -1.98], ["Rh", 5.65, -9.68, 0.08], ["Rh", 7.44, -7.74, -0.03], ["Rh", 9.3, -5.79, -0.08], ["Rh", 11.14, -3.79, -0.13], ["Rh", 13.07, -1.93, -0.1], ["Rh", 15.02, -0.1, -0.13], ["Rh", 5.7, -11.55, 1.97], ["Rh", 7.52, -9.54, 1.9], ["Rh", 9.37, -7.64, 1.89], ["Rh", 11.2, -5.73, 1.84], ["Rh", 13.09, -3.87, 1.85], ["Rh", 14.92, -1.92, 1.86], ["Rh", 7.53, -11.37, 3.75], ["Rh", 9.4, -9.46, 3.83], ["Rh", 11.19, -7.59, 3.94], ["Rh", 13.09, -5.68, 3.83], ["Rh", 15.01, -3.88, 3.67], ["Rh", 13.24, -7.65, 5.55], ["Rh", 15.16, -5.69, 5.59], ["Rh", 3.52, -3.82, -4.09], ["Rh", 5.73, -1.79, -3.76], ["Rh", 7.89, -0.11, -3.6], ["Rh", 3.97, -5.51, -2.11], ["Rh", 11.22, 1.95, -1.93], ["Rh", 13.13, 3.78, -1.86], ["Rh", 5.75, -5.56, -0.04], ["Rh", 7.78, -3.63, -0.62], ["Rh", 11.03, -0.03, -0.11], ["Rh", 13.08, 1.84, -0.05], ["Rh", 5.58, -7.67, 1.8], ["Rh", 7.47, -5.75, 1.84], ["Rh", 9.28, -3.86, 1.78], ["Rh", 11.27, -1.94, 1.83], ["Rh", 13.06, -0.01, 1.82], ["Rh", 5.59, -9.55, 3.75], ["Rh", 7.46, -7.62, 3.73], ["Rh", 9.33, -5.74, 3.73], ["Rh", 11.2, -3.83, 3.69], ["Rh", 13.14, -2.03, 3.83], ["Rh", 14.98, -0.09, 3.73], ["Rh", 5.61, -11.39, 5.64], ["Rh", 7.51, -9.55, 5.66], ["Rh", 15.15, -2.27, 5.78], ["Rh", 10.89, -7.32, 6.78], ["Rh", 12.85, -5.41, 6.76], ["Rh", 14.85, -4.07, 7.98], ["Rh", 1.9, -3.85, -1.92], ["Rh", 3.85, -2.01, -1.96], ["Rh", 5.68, 0.09, -1.88], ["Rh", 3.76, -3.84, 0.0], ["Rh", 5.77, -1.91, -0.12], ["Rh", 8.1, -0.11, -0.47], ["Rh", 9.17, 2.47, -0.23], ["Rh", 3.78, -5.79, 1.79], ["Rh", 5.66, -3.8, 1.85], ["Rh", 7.5, -1.93, 1.85], ["Rh", 9.39, -0.06, 1.94], ["Rh", 11.13, 1.95, 1.77], ["Rh", 3.75, -7.64, 3.76], ["Rh", 5.62, -5.77, 3.73], ["Rh", 7.46, -3.84, 3.73], ["Rh", 9.35, -1.94, 3.76], ["Rh", 11.3, -0.09, 3.76], ["Rh", 5.57, -7.68, 5.67], ["Rh", 7.47, -5.74, 5.65], ["Rh", 9.34, -3.87, 5.64], ["Rh", 11.22, -1.98, 5.66], ["Rh", 5.62, -9.56, 7.52], ["Rh", 7.46, -7.63, 7.57], ["Rh", 9.14, -5.62, 7.69], ["Rh", 1.94, -2.0, -0.03], ["Rh", 3.79, -0.04, 0.02], ["Rh", 5.71, 1.92, 0.02], ["Rh", 1.89, -3.95, 1.86], ["Rh", 3.79, -1.97, 1.9], ["Rh", 5.64, -0.07, 1.86], ["Rh", 3.81, -3.92, 3.69], ["Rh", 3.71, -5.77, 5.67], ["Rh", 3.79, -7.71, 7.72], ["Rh", 0.16, -0.13, 0.07]]}, "notes_on_the_results": {"doubts": ["In the relaxation up to 13 of a cell's atoms on sites moved by over 0.6 Å, so many of its defects may have changed their form, and the name says only how they began."]}, "run_times": ["relaxations with the learned potential PET-MAD, and not DFT, 4 runs (208 atoms): 39 to 184 s each on 4 vCPUs (AMD EPYC).", "PBEsol relaxation, in VASP, 10 runs (208 atoms): 930 to 10,894 s each on 32 vCPUs (AMD EPYC, Intel Xeon).", "r²SCAN single point with optical matrix elements, in VASP, 6 runs (208 atoms): 2,583 to 4,734 s each on 32 vCPUs (AMD EPYC, Intel Xeon).", "PBEsol single point with optical matrix elements, in VASP, 6 runs (208 atoms): 1,540 to 3,767 s each on 32 vCPUs (AMD EPYC, Intel Xeon).", "LDA single point with optical matrix elements, in VASP, 6 runs (208 atoms): 1,987 to 5,133 s each on 32 vCPUs (AMD EPYC)."]}